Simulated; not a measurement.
{"formula": "Cd2ZnSe3", "space_group": "Imm2", "property": "point defect", "of": {"defect": "interstitial Se"}, "method": {"name": "r²SCAN+rVV10 supercell at one k-point, searched from several starting structures in PBEsol, corrected for its size, and set against HSE06's band edges", "program": "VASP 6.6.1, with our DFT code for the band edges and the permittivity, and pydefect 0.10.1 for the correction", "known_error": "This sort of defect wasn't checked systematically, but donors' levels deeper than 0.1 eV were 0.4 eV from measured ones on average, and anion vacancies' 0.6 eV; formation energies were 0.5 eV off for Schottky and Frenkel pairs, nearly all in halides, and a like calculation of neutral oxygen vacancies was 0.8 eV off."}, "notes": ["Charges from +2 to −2 were calculated, in a supercell of 48 atoms whose images lie 10.3 Å apart. There, at one mean-value k-point, away from Γ, VASP relaxed 18 defect structures with PBEsol, and then, with r²SCAN+rVV10, the best at each charge that the defect held. A relaxation stops, often at its first step in the second functional, once it is predicted to gain under 4 meV more in the first or 8 meV in the second, and that gain is counted. One that runs out of steps may have up to 50 meV left. The size correction (after Kumagai and Oba) uses a static permittivity of 9.7 to 9.9 by axis.", "The remaining notes are on the crystal's structure and ground state.", "The gap in r²SCAN+rVV10 is typically 20 to 30% too narrow, by our tests."], "caution": "Some of these results are doubtful; see the notes after them.", "structure": {"cell": {"a": 4.179, "b": 12.61, "c": 5.976}, "sites": [["Cd", "4d", 0, 0.3367, 0], ["Zn", "2a", 0, 0, 0.0014], ["Se", "2b", 0, 0.5, 0.7237], ["Se", "4d", 0, 0.1586, 0.7676]], "relaxed_in": "r²SCAN+rVV10", "starting_structure": "a calculated one from the Alexandria database"}, "values": {"host_band_gap_eV": 1.71, "stable_charges": [2, 1, 0], "transition_levels": [{"charges": "+2/+1", "above_valence_band_eV": 0.07, "below_conduction_band_eV": 1.64}, {"charges": "+1/0", "above_valence_band_eV": 0.25, "below_conduction_band_eV": 1.46}], "formation_energy_with_fermi_level_at_valence_band_top_eV": {"+2": 1.33, "+1": 1.4, "0": 1.65, "-1": 4.09}, "formation_energy_with_fermi_level_in_mid_gap_eV": 1.65, "growth_for_these_energies": {"favours_the_defect": "most", "chemical_potentials_from_elements_at_0_K_eV": {"Se": 0.0}, "in_equilibrium_with": ["the phases into which the crystal would decompose, in its place", "elemental Se"]}, "opposite_growth": {"chemical_potentials_from_elements_at_0_K_eV": {"Se": -1.45}, "in_equilibrium_with": ["the phases into which the crystal would decompose, in its place", "elemental Cd", "solid CdSe from the Materials Project"], "adds_to_formation_energy_eV": 1.45}, "unpaired_electrons": {"+2": 0, "+1": 1, "0": 0}, "capture_of_a_carrier": {"charge_before": 1, "captures": "electron", "zero_phonon_line_eV": 1.46, "relaxation_energy_eV": 0.48, "mean_phonon_energy_meV": null, "huang_rhys_factor": null, "classical_barrier_to_nonradiative_capture_eV": null, "emission_peak_if_radiative_eV": 0.98, "emission_width_at_300_K_eV": 0.37}}, "ground_state": {"method": "r²SCAN+rVV10", "program": "our DFT code", "energy_above_hull_meV_per_atom": 8, "magnetic_order": "none"}, "notes_on_the_results": {"notes": ["Aligned by the mean electrostatic potential, HSE06's valence-band top lies 0.29 eV below r²SCAN+rVV10's, and its conduction-band bottom 0.25 eV above r²SCAN+rVV10's, whose gap is 1.17 eV with the supercell's settings. Unless it is said below, a deep level stays put while those edges move, so its depth changes by that edge's shift.", "At a charge of 0, it has 1 Zn at 2.38 Å, 1 Se at 2.39 Å and 2 Cd at 2.85 Å, and one Se atom has moved 1.3 Å away from it. At a charge of +1, with one unpaired electron and 61% of the atoms' spin on two Se, it has 1 Se at 2.34 Å and 1 Zn at 2.42 Å, and one Se atom has moved 1.0 Å away from it. At a charge of +2, it has 2 Se at 2.40 Å and 1 Zn at 2.43 Å, and one Zn atom has moved 1.2 Å away from it.", "These energies put the crystal 8 meV per atom above its competing phases of other formulas, which is within the functional's error, so it is taken as level with them, which narrows the chemical potentials' range or fixes them.", "At a charge of +1 the defect can capture an electron from the conduction-band bottom, which frees 1.46 eV. The atoms then rearrange, by 16.6 amu^½ Å in mass-weighted distance, and give 0.48 eV to phonons, so the emission peaks at 0.98 eV. Of that relaxation, 0.09 eV is the correction for the cell's size, mostly for the ions' polarisation beyond it. The motion and its forces are only those within the cell. An atom moves by 1.5 Å or more, so that distance is too long if a like site lies nearer. By the forces that set off that motion, the phonons' mean energy is 15 meV, and so the Huang–Rhys factor is 32. That makes the band 0.20 eV wide at half its height in the cold, and 0.37 eV at 300 K. The two states' parabolas cross 0.51 eV up, which is the classical barrier to capture without light. Any error in HSE06's gap passes into these energies. One pair of parabolas doesn't describe so long a move, so the phonons' energy, the Huang–Rhys factor and the barrier can't be trusted. In our tests in GaN, this method's emission peaks were 0.15 to 0.9 eV too low.", "That near the valence-band top, and at so high a charge, (+2/+1) may not lie in the gap at all, given the error of the correction for the cell's size.", "With the Fermi level at the valence-band top, the formation energy is 6.41 eV at a charge of −2. By these runs that charge is never stable, and in a larger cell the defect may not keep it.", "The level (+2/+1) lies inside r²SCAN's own valence band, and would leave the gap if it moved with that edge to HSE06's. The level (+1/0) lies inside r²SCAN's own valence band, and would leave the gap if it moved with that edge to HSE06's. The charge +1 is stable by only 0.09 eV, which is within this method's error, so it may not be stable at all. Each charge's spin was chosen at a k-point that splits degenerate levels, and in PBEsol unless another came close there, so a higher one may be the true one. Only its likeliest places were calculated, so a lower one may have been missed. Only the nearest neighbours are listed, so longer bonds may be left out."]}, "run_times": {"this_property": ["Our DFT code, r²SCAN single point, 2 runs (6 atoms): 7 s (64 k-points) and 7 s (243 k-points) on 4 vCPUs.", "Our DFT code, r²SCAN single point with band energies (6 atoms, 64 k-points, bands at 78 k-points): 6 s on 16 vCPUs (AMD EPYC).", "Our DFT code, r²SCAN single point with band energies, 2 runs (6 atoms, bands at 4 k-points): 8 s (64 k-points) and 11 s (135 k-points) on 4 vCPUs.", "Our DFT code, HSE06 single point (6 atoms, 135 k-points): 52 s on 16 vCPUs (AMD EPYC).", "Our DFT code, r²SCAN DFPT Γ-point phonons, permittivity and Born charges with their ground state (6 atoms, 144 k-points, 576-point k-mesh for the density and further k-points of its own for the field's response): 87 s on 16 vCPUs (AMD EPYC).", "pydefect, finite-size charge corrections, 19 runs: 2 to 4 s each on 4 vCPUs (AMD EPYC), summing to 51 s.", "Its runs, timed or not, include those on the perfect crystal, and any on an element, but not those behind its hull of competing phases."]}}